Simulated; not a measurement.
{"formula": "AcNiIrO6", "space_group": "P312", "property": "Bader charges", "method": {"name": "r²SCAN+U (U = 2.4 eV on Ni), with Bader's analysis of the density", "program": "our DFT code", "known_error": "In our tests on over 100 crystals, our DFT code's and VASP's mean charges of an element differed by 0.01 e in the median, and by about 0.3 e at most, in perchlorates, where our DFT code's match a calculation with all the electrons."}, "notes": ["A Bader charge is not an oxidation state: in a salt it's usually smaller, and in an alloy it also counts how the atoms share the space.", "Our own script averages the atoms' charges, and gives any maximum of the density on a bond between two like atoms of a non-metal or metalloid to those atoms.", "The values leave out spin–orbit coupling.", "The remaining notes are on the crystal's structure and ground state.", "With spin–orbit coupling a gap in r²SCAN+U is usually too narrow, so it needn't be nearer the real one than the gap without.", "The magnetic orders were compared without spin–orbit coupling, which is strong on Ir, and can change which is lowest.", "r²SCAN+U can choose the wrong magnetic order, or give one to a crystal that really has none."], "caution": "The crystal's structure or ground state is in some doubt; see the notes after the results.", "values": {"mean_charges_e": {"Ni": 1.48, "Ac": 2.42, "Ir": 2.29, "O": -1.03}, "mean_basin_volumes_Å3": {"Ni": 7.6, "Ac": 22.4, "Ir": 10.7, "O": 13.6}}, "structure": {"cell": {"a": 5.134, "c": 5.362}, "sites": [["Ni", "1a", 0, 0, 0], ["Ac", "1d", "1/3", "2/3", 0.5], ["Ir", "1e", "2/3", "1/3", 0], ["O", "6l", 0.3381, 0.0439, 0.7997]], "relaxed_in": "r²SCAN+U (U = 2.4 eV on Ni)", "starting_structure": "a calculated one from the Alexandria database"}, "ground_state": {"method": "r²SCAN+U", "program": "our DFT code", "energy_above_hull_meV_per_atom": 31, "magnetic_order": "antiferromagnetic"}, "notes_on_the_results": {"notes": ["The remaining notes are on the crystal's structure and ground state.", "In its magnetic order, a distortion strains the crystal by up to 1.7% and shifts atoms by up to 0.06 Å, which is averaged out in the structure that is given.", "The crystal has moments on Ir, which has no U, and in our tests on such compounds the gap in r²SCAN+U was typically a third of HSE06's."]}, "run_times": {"this_property": ["Our DFT code, r²SCAN+U single point with Bader charges (18 atoms, 192 k-points, spin-polarised): 2.7 min on 16 vCPUs (Intel Xeon)."]}}